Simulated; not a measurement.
{"formula": "CsCuCdS2", "space_group": "Cmme", "property": "effective masses", "method": {"name": "r²SCAN+rVV10 without spin–orbit coupling or phonons, as the bare bands' conductivity masses, averaged over each edge's carriers at 300 K", "program": "The DFT code and BoltzTraP2 26.3.1", "known_error": "In our tests against HSE06 with spin–orbit coupling, r²SCAN's mean masses were 8% off for the electrons of 12 semiconductors and 13% off for the holes of nine, which were mostly too light."}, "notes": ["A carrier's mass is the harmonic mean over directions.", "The distance to the next band is the least at one k-point, among the states within 0.1 eV of the edge.", "Coordinates of k are in the reciprocal axes of the conventional cell.", "The remaining notes are on the crystal's structure and ground state.", "r²SCAN+rVV10 puts Cu's and Ag's filled d levels too high, so such a compound's gap is typically 0.6 to 1.1 eV too narrow, and can close."], "values": {"electron_mass_mₑ": 0.43, "electron_masses_by_direction_mₑ": {"along b": 0.33, "along a": 0.41, "along c": 0.64}, "electron_density_of_states_mass_mₑ": 0.47, "effective_density_of_conduction_states_at_300_K_per_cm3": 8.2e+18, "conduction_bottom_at": "Γ", "distance_to_the_next_conduction_band_eV": 0.18, "hole_mass_mₑ": 1.8, "hole_masses_by_direction_mₑ": {"along a": 1.5, "along b": 1.6, "along c": 2.7}, "hole_density_of_states_mass_mₑ": 1.7, "effective_density_of_valence_states_at_300_K_per_cm3": 5.6e+19, "valence_top_at": "zone-boundary point k = (0, 0, 0.5)", "distance_to_the_next_valence_band_eV": 0.08}, "structure": {"cell": {"a": 6.429, "b": 14.149, "c": 5.778}, "sites": [["Cs", "4g", 0, 0.25, 0.2408], ["Cu", "4c", 0, 0, 0], ["Cd", "4b", 0.25, 0, 0.5], ["S", "8m", 0, 0.1059, 0.7353]], "relaxed_in": "r²SCAN+rVV10", "starting_structure": "a calculated one, made by putting other elements into a structure from the Materials Project or the Crystallography Open Database and relaxing it with the learned potential PET-OMat"}, "ground_state": {"method": "r²SCAN+rVV10", "program": "dft", "energy_above_hull_meV_per_atom": 2, "magnetic_order": "none"}, "run_times": {"this_property": ["r²SCAN+rVV10 single point with band energies (10 atoms, 36 k-points, bands at 42 k-points): 10 s on 4 vCPUs (Intel Xeon).", "r²SCAN+rVV10 single point with band energies, 5 runs (10 atoms, 36 k-points): from 5 s (bands at 211 k-points) to 21 s (bands at 320 k-points) on 16 vCPUs, summing to 61 s.", "BoltzTraP2, band interpolation and Boltzmann transport (10 atoms, 6 bands, 572 irreducible k-points): 16 s on 4 vCPUs (Intel Xeon).", "Together these used 18 vCPU-minutes."]}}